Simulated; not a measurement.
{"formula": "Rb", "space_group": "Im-3m", "property": "relaxed structure and ground state", "method": {"name": "MS2", "program": "VASP 6.6.1", "in_general": "The crystal is relaxed with density functional theory in VASP, a plane-wave PAW code, using MS2, a meta-GGA functional, with spin. DFT starts from a learned potential's guess (PET-MAD or PET-OMat) where that lies near the starting structure, and from the starting structure too where the guess goes far. A few collinear magnetic orders are tried wherever a moment survives, and the relaxation keeps the starting symmetry unless such an order lowers it. All this is at 0 K, for perfectly ordered crystals, without zero-point energy, spin–orbit coupling, a Hubbard U or long-range dispersion forces. VASP gives the energies, forces and stresses, and our own optimiser moves the atoms and the cell, with the stress corrected for the finite cutoff. In our tests, runs on one structure settled in states up to 0.17 eV per atom apart, and volumes were up to 8% too small."}, "structure": {"cell": {"a": 5.64}, "sites": [["Rb", "2a", 0, 0, 0]], "relaxed_in": "MS2", "starting_structure": "a measured one from the Crystallography Open Database", "before_relaxation": {"space_group": "Im-3m", "cell": {"a": 5.609}, "sites": [["Rb", "2a", 0, 0, 0]]}}, "values": {"volume_Å3_per_atom": 89.69, "density_g_per_cm3": 1.58, "formation_energy_eV_per_atom": 0.0, "band_gap_eV": 0.0, "magnetic_order": "none"}, "measured": ["Measured at 77 K: a = 5.609 Å (Kelly and Pearson, Canadian Journal of Physics, 1955; COD 9012877). The relaxed volume is 1.7% larger."], "notes_on_the_results": {"notes": ["Relaxed Rb: space group Im-3m, 1 atom in the primitive cell, 89.69 Å³ per atom, 1.58 g/cm³", "Neighbours: Rb has 8 Rb at 4.88 Å [cube].", "Formation energy: 0.000 eV per atom, from bcc Rb (space group Im-3m).", "Magnetism: no moments survive from a start with parallel spins. The first, coarse run had moments, which died in the relaxation.", "Band gap (MS2): none, so it is a metal. The density of states at the Fermi level, averaged over about 0.1 eV, is 0.88 per eV per atom."]}, "run_times": {"this_calculation": ["VASP, MS2 single point (1 atom, 4×4×4 k-mesh, spin-polarised, light settings): 22 s on 4 vCPUs (AMD EPYC).", "The learned potential PET-OMat, finite-difference Hessian to precondition DFT's relaxation, 3 runs (1 atom): 10 to 15 s each on 4 vCPUs, summing to 36 s.", "VASP, MS2 relaxation, 3 runs (1 atom, 3 steps): from 81 s (11×11×11 k-mesh) to 2.6 min (8×8×8 k-mesh, spin-polarised) on 4 vCPUs (AMD EPYC), summing to 6.4 min.", "VASP, MS2 single point with band energies (1 atom, 8×8×8 k-mesh, bands at 68 k-points): 38 s on 4 vCPUs (AMD EPYC).", "Together these used 32 vCPU-minutes."]}}